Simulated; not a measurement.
{"formula": "CoFe2O4", "space_group": "Imma", "property": "relaxed structure and ground state", "method": {"name": "revPBE", "program": "dft", "in_general": "The crystal is relaxed with density functional theory in a plane-wave PAW code, using revPBE, a GGA functional, with spin. DFT starts from a learned potential's guess (PET-MAD or PET-OMat) where that lies near the starting structure, and from the starting structure too where the guess goes far. A few collinear magnetic orders are tried wherever a moment survives, and the relaxation keeps the starting symmetry unless such an order lowers it. All this is at 0 K, for perfectly ordered crystals, without zero-point energy, spin–orbit coupling, a Hubbard U or long-range dispersion forces.", "caveats": ["The ground state's runs didn't search the filling of the open d or f shell, so a state of lower energy, perhaps with a gap, may have been missed.", "The real crystal is a cubic spinel that is mostly inverse, with Co and Fe mixed on the octahedral sites. This is an ordered model of the wholly inverse one, in Imma, whose a and b axes lie at 45° to the cube's."]}, "structure": {"cell": {"a": 5.986, "b": 5.886, "c": 8.458}, "sites": [["Co", "4a", 0, 0, 0], ["Fe", "4c", 0.25, 0.25, 0.25], ["Fe", "4e", 0, 0.25, 0.6218], ["O", "8h", 0, 0.0109, 0.2483], ["O", "8i", 0.2413, 0.25, 0.006]], "relaxed_in": "revPBE", "starting_structure": "a guess, made by putting its elements into the structure of NiFe2O4 from the Materials Project", "before_relaxation": {"space_group": "Imma", "cell": {"a": 5.936, "b": 5.939, "c": 8.341}, "sites": [["Co", "4a", 0, 0, 0], ["Fe", "4c", 0.25, 0.25, 0.25], ["Fe", "4e", 0, 0.25, 0.6225], ["O", "8h", 0, 0.0135, 0.2477], ["O", "8i", 0.2404, 0.25, 0.0084]]}}, "values": {"volume_Å3_per_atom": 10.64, "density_g_per_cm3": 5.23, "formation_energy_eV_per_atom": -1.049, "band_gap_eV": 0.0, "magnetic_order": "ferrimagnetic", "net_spin_moment_μB_per_formula_unit": 3.0, "largest_atomic_spin_moment_μB": 3.55}, "notes_on_the_results": {"notes": ["Relaxed CoFe₂O₄: space group Imma, 14 atoms in the primitive cell, 10.64 Å³ per atom, 5.23 g/cm³", "Neighbours: Co has 6 O (4 at 2.06 and 2 at 2.10 Å) [CoO₆ octahedron]. Fe1 has 6 O (4 at 2.05 and 2 at 2.06 Å) [FeO₆ octahedron, angles 86 to 94°]. Fe2 has 4 O at 1.89 Å [FeO₄ tetrahedron]. O1 has 3 Fe (1 at 1.89 and 2 at 2.05 Å) and 1 Co at 2.10 Å. O2 has 2 Fe at 1.89 and 2.06 Å and 2 Co at 2.06 Å. The shortest Co–Co distance is 2.94 Å, Co–Fe 2.98 Å and Fe–Fe 2.99 Å.", "Formation energy: −1.049 eV per atom, from ferromagnetic hcp Co (space group P6_3/mmc), ferromagnetic bcc Fe (space group Im-3m) and O₂ molecules.", "Magnetism: ferrimagnetic, with a net moment of 3.00 μB per formula unit (μ₀M = 0.469 T). Spins are parallel out to 2.99 Å, and opposed in all of the Fe1–Fe2 pairs at 3.48 Å and in all of the Co–Fe2 pairs at 3.49 Å. The moments within atomic spheres, whose radii are about 0.4 of each atom's shortest bond and so grow with it, are Co 2.42, Fe1 3.55, Fe2 −3.25, O1 0.09, O2 0.08 μB.", "This is the lowest state found from 34 collinear starts. On one structure close to the final one, rougher runs with fewer k-points give the states these energies in meV per Co or Fe atom, by the share of pairs that are opposed: this order (none of Co–Co at 2.94 Å, none of Co–Fe1 at 2.98 Å and all of Fe1–Fe2 at 3.48 Å), −399; none of Co–Co at 2.94 Å, all of Co–Fe1 at 2.98 Å and all of Fe1–Fe2 at 3.48 Å, −224; all of Co–Co at 2.94 Å, half of Co–Fe1 at 2.98 Å and half of Fe1–Fe2 at 3.48 Å, −204; Co opposed to Fe (none of Co–Co at 2.94 Å, all of Co–Fe1 at 2.98 Å and none of Fe1–Fe2 at 3.48 Å), −134; parallel, 0. With each relaxed and with the full k-points, this state lies 189 meV per Co or Fe atom below parallel spins. The list leaves out further states, from −180 up.", "Some ions are low spin in the relaxed state with which this one is compared, so that difference includes a change of spin state.", "Band gap (revPBE): none, so it is a metal. The density of states at the Fermi level, averaged over about 0.1 eV, is 0.37 per eV per atom. Its spin polarisation is 100%, in favour of the minority spin. It is a half-metal: the majority spin has a gap of 0.81 eV, with the Fermi level 0.18 eV above the gap's lower edge."]}, "run_times": {"this_calculation": ["The learned potential PET-OMat, first guess at the structure, which DFT may not use (14 atoms): 10 s on 4 vCPUs (Intel Xeon).", "revPBE single point, 38 runs: from 5 s (14 atoms, 5×5×5 k-mesh, light settings) to 78 s (14 atoms, 5×5×5 k-mesh, spin-polarised, light settings) on 4 vCPUs, summing to 14 min.", "revPBE single point, 3 runs (spin-polarised): from 12 s (28 atoms, 64 k-points, light settings) to 22 s (14 atoms, 576 k-points) on 16 vCPUs, summing to 49 s.", "revPBE relaxation, 3 runs (14 atoms, spin-polarised): from 16 s (245 k-points, 7 steps) to 46 s (300 k-points, 9 steps) on 16 vCPUs (Intel Xeon), summing to 93 s.", "revPBE relaxation, 4 runs (14 atoms, spin-polarised): from 41 s (245 k-points, 7 steps) to 98 s (300 k-points, 6 steps) on 4 vCPUs (Intel Xeon), summing to 4.3 min.", "revPBE single point (14 atoms, 5×5×5 k-mesh, spin-polarised, light settings): 10 s on 4 vCPUs (AMD EPYC).", "revPBE single point with band energies, 2 runs (14 atoms, 576 k-points, spin-polarised): 49 s (bands at 244 k-points) and 52 s (bands at 4 k-points) on 4 vCPUs (Intel Xeon).", "Together these used 2.0 vCPU-hours."]}}